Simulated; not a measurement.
{"property": "core-level binding energies and their shifts (XPS)", "surface": "bare Mo(110)", "species": "What this step leaves on the surface.", "step": "Dissociative adsorption, on bare Mo(110): MoOCl₄ dissociates at its bond to Cl", "equation": "MoOCl₄ → MoOCl₃* + Cl*", "notation": "A star marks what is bound to the surface.", "molecules": ["MoOCl₄, tetrachlorooxomolybdenum"], "structure_from": "r²SCAN+rVV10 in our DFT code relaxed it, after a search with a learned potential. Nothing here shows that the step occurs, and the product may have lower forms.", "series": ["Core levels after a step on several surfaces: MoOCl₄ dissociates at its bond to Cl, changing the surface", "Core levels after a step on bare Mo(110): a precursor of Mo dissociates at its bond to Cl, changing the rest of the precursor"], "slab": "The slab was cut from the bulk crystal, with 4 atomic layers. The lowest 2 are held at the bulk's places. Here its cell has 65 Mo, O and 4 Cl in all, on 1.12 nm², which makes 0.89 of the added species per nm².", "definition": "A binding energy is the energy that takes one electron out of that atom's core shell, with the other electrons relaxed and the nuclei held, as in the main line of an X-ray photoelectron spectrum (XPS). It counts from the Fermi level. For a shift from a gas, the clean face's work function is added. A shift is this line less the other, so that a positive one is a higher binding energy. Its initial-state part is the change in the depth of the shell's Kohn–Sham level without a hole, and its final-state part is the rest, which is negative where the hole is better screened. Satellites, multiplets and vibrations are left out.", "method": "Plane-wave PAW DFT in VASP 6.6.1, in r²SCAN, RPBE and PBEsol, all on that one structure, with a cutoff of 450 eV, real-space projectors, Gaussian smearing of 0.15 eV, a Γ-centred 3×3 mesh, and the Coulomb kernel cut off across the vacuum. The PAW files are Mo_sv, O and Cl_GW. Each energy is the difference of two self-consistent total energies, with and without the hole (ΔSCF). The hole is spherical and has no spin, and the rest of the core is frozen. The runs have no spin. The electron goes to the Fermi level. Our own classical correction, for a charge and its mirror image with the calculated dipole, takes out the repulsion of the hole's periodic images. Charges are Bader's, from critic2, and count the hole's own. They're only a rough guide to a shift, since a hole makes its atom's basin swell, and the border between two atoms of one element moves easily. So a species' gain of Bader electrons overstates what the hole draws from the slab, most of all where its atom is bonded to the surface. A bond here is a distance within about 0.4 Å of the sum of two covalent radii.", "scale": "The calculation gives only differences, so each functional is made to match one measured line of each element, which no shift depends on: Mo 3d5/2 at 227.9 eV from the Fermi level in molybdenum (as given by the X-Ray Data Booklet); Cl 2p3/2 at 207.39 eV in HCl gas (as given by Beach, 1985); O 1s at 539.9 eV in H2O gas (as given by Ozaki et al., 2016).", "known_errors": "Our lab check was on faces of metals, clean and with atoms or small molecules. r²SCAN missed 19 measured shifts of the substrate's own top atoms by 0.07 eV on average, or 20% of their mean size (RPBE by 0.06 eV and PBEsol by 0.06 eV), and by 0.1 at most, and had the right sign in 15 of the 15 of 0.2 eV or more. It missed 34 binding energies by 0.20 eV on average, or 0.05% (RPBE by 0.26 eV and PBEsol by 0.27 eV), and by 0.7 at most. In a change of those from one species or surface to another it missed by 0.29 eV, or 23% of the changes' mean size. That met our own marks. It had no case like this one, with such a species on this sort of substrate, so these values' errors may be larger. A transition metal's own line in a compound is less sure: r²SCAN missed 6 measured shifts of Ti, Cr, Fe and Co between gases by 0.45 eV on average, or 18% (HSE06 by 0.30 eV). On the molecules by which we chose the PAW files, r²SCAN's shifts differed on average from those of all-electron PySCF, whose whole core relaxes, by 0.17 eV for Mo (3%; 4 molecules; 0.04 eV in the final-state part alone), 0.09 eV for Cl (3%; 7 molecules; 0.03 eV in the final-state part alone) and 0.03 eV for O (2%; 8 molecules; 0.05 eV in the final-state part alone). In tests on Al, Cu or Ru, a line moved by 0.02 eV on average and 0.07 at most with the holes twice as far apart, at the same coverage (6 holes, in PBEsol); by 0.01 eV on average and 0.02 at most with a finer k-mesh (6 holes, in PBEsol); by 0.04 eV on average and 0.14 at most with a cutoff of 600 eV and exact projectors (6 holes, in r²SCAN). At the top of a tall species the holes' distance moved one by 0.11 eV. No thicker slab of a metal was tested. No shift of a surface species from a free molecule was checked against measurements, and such a one also has the error of the face's vacuum level. The lines are for this coverage, and include the field of the species in the other cells. In three PBEsol tests outside metals, a quarter of the coverage moved a line by 0.14 to 0.37 eV, or 14 to 27% of the species' change to the vacuum level. A line also depends on its structure: bonds 0.02 Å shorter moved one molecule's Hf 4f by 0.22 eV.", "substrate": {"about": "Its own lines are of a hole in a supercell of 64 atoms of the bulk crystal, at the slab's calculated lattice. The scales' crystals have lattices of their own, so even a pure metal's line can differ a little from the one that sets its scale.", "binding_energy_eV": {"Mo 3d5/2": {"r²SCAN": 227.9, "RPBE": 227.9, "PBEsol": 227.9}}, "clean_face's_work_function_eV": {"r²SCAN": 4.63, "RPBE": 4.45, "PBEsol": 4.74}, "work_function_with_the_species_in_r²SCAN_eV": 4.72}, "lines": [{"line": "Mo 3d5/2", "atom": "Mo1", "which_is": "Mo in Cl3MoO, bonded to O and 3 Cl, and to 3 Mo of the surface", "atoms_like_it_with_itself": 1, "bond_lengths_ang": {"O": [1.69], "Cl": [2.54, 2.55, 2.57], "surface Mo": [2.67, 2.81, 2.86]}, "height_over_the_clean_face's_outermost_heavy_atom_ang": 2.3, "binding_energy_eV": {"r²SCAN": 228.62, "RPBE": 228.52, "PBEsol": 228.51}, "shifts": [{"from": "the substrate's own line", "eV": {"r²SCAN": 0.72, "RPBE": 0.63, "PBEsol": 0.62}, "initial-state_part_in_r²SCAN_eV": 0.76, "final-state_part_in_r²SCAN_eV": -0.04}, {"from": "free MoOCl4's Mo bonded to O and 4 Cl", "eV": {"r²SCAN": -6.83, "RPBE": -6.59, "PBEsol": -6.28}, "initial-state_part_in_r²SCAN_eV": -3.59, "final-state_part_in_r²SCAN_eV": -3.24}], "in_r²SCAN": {"bader_charge_without_and_with_the_hole_e": [1.3, 0.93], "species'_gain_of_bader_electrons_with_the_hole": 1.18, "correction_for_the_hole's_images_already_included_eV": 0.0}}, {"line": "Cl 2p3/2", "atom": "Cl2", "which_is": "Cl, bonded to 3 Mo of the surface", "atoms_like_it_with_itself": 1, "bond_lengths_ang": {"surface Mo": [2.51, 2.51, 2.58]}, "height_over_the_clean_face's_outermost_heavy_atom_ang": 1.9, "binding_energy_eV": {"r²SCAN": 199.39, "RPBE": 199.41, "PBEsol": 199.46}, "shifts": [{"from": "free MoOCl4's Cl bonded to Mo", "eV": {"r²SCAN": -1.77, "RPBE": -1.82, "PBEsol": -1.61}, "initial-state_part_in_r²SCAN_eV": 0.65, "final-state_part_in_r²SCAN_eV": -2.42}], "in_r²SCAN": {"bader_charge_without_and_with_the_hole_e": [-0.61, -0.1], "species'_gain_of_bader_electrons_with_the_hole": 0.57, "correction_for_the_hole's_images_already_included_eV": 0.0}}, {"line": "O 1s", "atom": "O3", "which_is": "O in Cl3MoO, bonded to Mo", "atoms_like_it_with_itself": 1, "bond_lengths_ang": {"Mo": [1.69]}, "height_over_the_clean_face's_outermost_heavy_atom_ang": 3.4, "binding_energy_eV": {"r²SCAN": 529.51, "RPBE": 529.58, "PBEsol": 529.73}, "shifts": [{"from": "free MoOCl4's O bonded to Mo", "eV": {"r²SCAN": -4.97, "RPBE": -4.9, "PBEsol": -4.64}, "initial-state_part_in_r²SCAN_eV": -2.18, "final-state_part_in_r²SCAN_eV": -2.79}], "in_r²SCAN": {"bader_charge_without_and_with_the_hole_e": [-0.8, -0.61], "species'_gain_of_bader_electrons_with_the_hole": 0.98, "correction_for_the_hole's_images_already_included_eV": 0.0}}, {"line": "Cl 2p3/2", "atom": "Cl4", "which_is": "Cl in Cl3MoO, bonded to Mo, and to 3 Mo of the surface", "atoms_like_it_with_itself": 1, "bond_lengths_ang": {"Mo": [2.54], "surface Mo": [2.56, 2.76, 2.94]}, "height_over_the_clean_face's_outermost_heavy_atom_ang": 2.2, "binding_energy_eV": {"r²SCAN": 199.56, "RPBE": 199.55, "PBEsol": 199.58}, "shifts": [{"from": "free MoOCl4's Cl bonded to Mo", "eV": {"r²SCAN": -1.6, "RPBE": -1.69, "PBEsol": -1.49}, "initial-state_part_in_r²SCAN_eV": 0.78, "final-state_part_in_r²SCAN_eV": -2.38}], "in_r²SCAN": {"bader_charge_without_and_with_the_hole_e": [-0.66, -0.13], "species'_gain_of_bader_electrons_with_the_hole": 0.61, "correction_for_the_hole's_images_already_included_eV": 0.0}}, {"line": "Cl 2p3/2", "atom": "Cl5", "which_is": "Cl in Cl3MoO, bonded to Mo, and to 2 Mo of the surface", "atoms_like_it_with_itself": 2, "bond_lengths_ang": {"Mo": [2.55], "surface Mo": [2.58, 2.66]}, "height_over_the_clean_face's_outermost_heavy_atom_ang": 2.3, "binding_energy_eV": {"r²SCAN": 199.17, "RPBE": 199.2, "PBEsol": 199.24}, "shifts": [{"from": "free MoOCl4's Cl bonded to Mo", "eV": {"r²SCAN": -1.99, "RPBE": -2.04, "PBEsol": -1.83}, "initial-state_part_in_r²SCAN_eV": 0.32, "final-state_part_in_r²SCAN_eV": -2.31}], "in_r²SCAN": {"bader_charge_without_and_with_the_hole_e": [-0.63, -0.09], "species'_gain_of_bader_electrons_with_the_hole": 0.6, "correction_for_the_hole's_images_already_included_eV": -0.01}}, {"line": "Mo 3d5/2", "atom": "Mo6", "which_is": "surface Mo bonded to 10 Mo, and to 2 Cl and Mo of the species", "atoms_like_it_with_itself": 1, "bond_lengths_ang": {"Mo": "2.65 to 3.27", "species Cl": [2.65, 2.76], "species Mo": [2.86]}, "height_over_the_clean_face's_outermost_heavy_atom_ang": 0.1, "binding_energy_eV": {"r²SCAN": 227.85, "RPBE": 227.84, "PBEsol": 227.86}, "shifts": [{"from": "the substrate's own line", "eV": {"r²SCAN": -0.04, "RPBE": -0.05, "PBEsol": -0.04}, "initial-state_part_in_r²SCAN_eV": 0.06, "final-state_part_in_r²SCAN_eV": -0.1}], "in_r²SCAN": {"bader_charge_without_and_with_the_hole_e": [0.17, -0.26], "correction_for_the_hole's_images_already_included_eV": 0.0}}, {"line": "Mo 3d5/2", "atom": "Mo7", "which_is": "surface Mo bonded to 10 Mo, and to Cl and Mo of the species", "atoms_like_it_with_itself": 2, "bond_lengths_ang": {"Mo": "2.62 to 3.27", "species Cl": [2.58], "species Mo": [2.67]}, "height_over_the_clean_face's_outermost_heavy_atom_ang": 0.1, "binding_energy_eV": {"r²SCAN": 227.78, "RPBE": 227.77, "PBEsol": 227.77}, "shifts": [{"from": "the substrate's own line", "eV": {"r²SCAN": -0.12, "RPBE": -0.12, "PBEsol": -0.12}, "initial-state_part_in_r²SCAN_eV": -0.08, "final-state_part_in_r²SCAN_eV": -0.04}], "in_r²SCAN": {"bader_charge_without_and_with_the_hole_e": [0.13, -0.34], "range_of_the_like_atoms'_initial-state_shifts_from_this_one_eV": [0.0, 0.09], "correction_for_the_hole's_images_already_included_eV": 0.0}}, {"line": "Mo 3d5/2", "atom": "Mo8", "which_is": "surface Mo bonded to 10 Mo, and to Cl of the species", "atoms_like_it_with_itself": 6, "bond_lengths_ang": {"Mo": "2.65 to 3.18", "species Cl": [2.51]}, "height_over_the_clean_face's_outermost_heavy_atom_ang": 0.0, "binding_energy_eV": {"r²SCAN": 227.76, "RPBE": 227.73, "PBEsol": 227.74}, "shifts": [{"from": "the substrate's own line", "eV": {"r²SCAN": -0.14, "RPBE": -0.16, "PBEsol": -0.16}, "initial-state_part_in_r²SCAN_eV": 0.0, "final-state_part_in_r²SCAN_eV": -0.14}], "in_r²SCAN": {"bader_charge_without_and_with_the_hole_e": [0.12, -0.31], "range_of_the_like_atoms'_initial-state_shifts_from_this_one_eV": [-0.07, 0.06], "correction_for_the_hole's_images_already_included_eV": 0.0}}], "agreement_of_the_functionals": {"shifts_whose_sign_they_agree_on": 8, "shifts_whose_sign_they_disagree_on": 0, "other_shifts_within_0.1_eV_of_zero_in_one_or_more": 1, "their_mean_span": "0.18 eV, or 9% of the shifts' mean size"}, "clean_face's_top_atoms'_binding_energies_in_r²SCAN_eV": ["Mo bonded to 10 Mo, 0.0 Å deep: 227.71", "Mo bonded to 14 Mo, 2.1 Å deep: 228.03"], "structure": {"about": "In Å, with z along the outward normal. The atoms with lines are numbered, and the rest of the species and the slab's nearest atoms follow.", "cell_ang": [[10.891, 0.0, 0.0], [-3.63, 10.268, 0.0], [0.0, 0.0, 20.0]], "atoms": ["Mo1 0.00 0.00 0.00", "Cl2 -3.06 2.00 -0.36", "O3 -0.53 1.16 1.10", "Cl4 0.91 -2.37 -0.09", "Cl5 2.40 0.86 0.02", "Mo6 -0.73 -1.67 -2.20", "Mo7 1.10 1.03 -2.20", "Mo8 -2.50 3.55 -2.25", "Cl -2.14 -1.41 0.04", "Mo -4.37 0.97 -2.24", "Mo 2.05 -1.67 -2.27", "Mo -1.52 0.97 -2.16", "Mo -3.43 -1.56 -2.20", "Mo -1.61 -2.89 -4.38", "Mo 0.23 -4.22 -2.26", "Mo 3.86 0.91 -2.19", "Mo -3.41 2.24 -4.39", "Mo 0.22 3.56 -2.27", "Mo -1.59 4.83 -4.43", "Mo 2.06 2.26 -4.41", "Mo 0.21 -0.32 -4.37", "Mo -5.27 3.56 -2.25", "Mo -4.31 4.81 -4.39", "Mo -0.69 2.24 -4.38", "Mo 2.93 3.54 -2.29", "Mo -2.52 -4.20 -2.29", "Mo -2.51 -0.33 -4.36", "Mo 1.12 -2.88 -4.39", "Mo -0.65 6.05 -2.28", "Mo 2.94 -0.30 -4.40"]}, "run_times": ["the ground state of a slab in VASP, in PBEsol and then RPBE and then r²SCAN (70 atoms): 2,717 s on 16 vCPUs (Intel Xeon).", "a core hole of a slab in VASP, in PBEsol and then RPBE and then r²SCAN, 8 runs (70 atoms): 2,066 to 3,470 s each on 16 vCPUs (AMD EPYC, Intel Xeon)."]}